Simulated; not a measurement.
{"formula": "CaScGaS4", "space_group": "Imma", "property": "orbital make-up of the electronic states", "method": {"name": "r²SCAN, with Löwdin's projections of the states", "program": "our DFT code", "known_error": "In our tests on 61 crystals, our DFT code and VASP agreed within 0.05 eV on a centre and 1 point on a share nine times in ten, but another choice of orbitals often changes a share by 10 to 60% of itself, and typically moves a centre by 0.1 eV, or by 0.3 for an early metal's d and 0.7 for a metal's p."}, "notes": ["Our DFT code projects the states on free atoms' orbitals, made orthogonal by Löwdin's method, and our own script averages over energy, so counts and shares are approximate.", "A shell's centre is the mean energy of the middle 80% of its filled states, over all its element's atoms, and its marks are the means around their 10% and 90% points. Its count includes its share of the bonds, so a formally empty shell has one too.", "Energies are from the valence-band top, and states are counted down to −17 eV. A shell may have gaps between its marks, so its centre is a mean and needn't be a level. Weight in a distant band can pull a mark far out, and the centre too.", "The shares of the highest filled and the lowest empty state are means over any states that are degenerate with them. Those within 0.3 eV can differ, since a flatter band nearby can outweigh that state.", "The rest of the states lies in shells that aren't named, such as most elements' outer s, or in no orbital, as between the atoms. Most metals' empty p shells aren't projected on, so their neighbours' counts and shares take in part of that weight.", "The empty d shell of Ca is projected on for the shares, and not for the counts.", "The d shells of Ca and Sc are wide enough to take in part of the neighbours' states, so their weight in the filled states can be too high."], "caution": "The crystal's structure or ground state is in some doubt; see the notes after the results.", "values": {"filled_shells": {"Sc 3d": {"electrons_per_atom": 1.6, "centre_eV": null, "lower_mark_eV": null, "upper_mark_eV": -1.2}, "Ga 4s": {"electrons_per_atom": 0.9, "centre_eV": -7.73, "lower_mark_eV": -12.8, "upper_mark_eV": -5.5}, "Ga 4p": {"electrons_per_atom": 1.6, "centre_eV": null, "lower_mark_eV": null, "upper_mark_eV": -2.6}, "S 3p": {"electrons_per_atom": 4.9, "centre_eV": -2.11, "lower_mark_eV": -4.3, "upper_mark_eV": -0.7}}, "shares_within_0.3_eV_of_the_valence_band_top_percent": {"S 3p": 95, "Sc 3d": 2, "Ca 3d": 1, "the rest": 1}, "shares_within_0.3_eV_of_the_conduction_band_bottom_percent": {"Sc 3d": 42, "Ga 4s": 23, "Ca 3d": 16, "S 3p": 8, "Ga 4p": 1, "the rest": 10}, "shares_of_the_highest_filled_state_percent": {"S 3p": 99, "the rest": 1}, "shares_of_the_lowest_empty_state_percent": {"Sc 3d": 42, "Ga 4s": 25, "Ca 3d": 17, "S 3p": 4, "the rest": 11}}, "structure": {"cell": {"a": 7.451, "b": 7.67, "c": 10.722}, "sites": [["Ca", "4c", 0.25, 0.25, 0.25], ["Sc", "4a", 0, 0, 0], ["Ga", "4e", 0, 0.25, 0.6361], ["S", "8h", 0, 0.0093, 0.7601], ["S", "8i", 0.2426, 0.25, 0.9926]], "relaxed_in": "r²SCAN", "starting_structure": "a calculated one from the Alexandria database"}, "ground_state": {"method": "r²SCAN", "program": "our DFT code", "energy_above_hull_meV_per_atom": 102, "magnetic_order": "none"}, "notes_on_the_results": {"notes": ["Part of Sc 3d lies far down, among the s bands, which pull its lower mark down to −8.9 eV, and can pull its centre too, which comes out at −2.63 eV, so neither is given as a value.", "Part of Ga 4p lies far down, among the s bands, which pull its lower mark down to −12.1 eV, and can pull its centre too, which comes out at −6.25 eV, so neither is given as a value.", "The remaining notes are on the crystal's structure and ground state.", "In r²SCAN, a gap as narrow as this crystal's is often half the real one, or less."]}, "run_times": {"this_property": ["Our DFT code, r²SCAN single point with density of states, 2 runs (14 atoms, 6×6×6 k-mesh, 11×11×11 k-mesh for the density of states): 34 s each on 16 vCPUs (AMD EPYC).", "Of these, the runs added for the analysis of the shells (methods run: r²SCAN) used 9.1 vCPU-minutes.", "Of these, the runs added for the analysis of the band edges (methods run: r²SCAN) used 9.1 vCPU-minutes.", "A calculation may also rest on runs that weren't added for it."]}}